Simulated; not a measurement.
{"formula": "BaCuSeF", "space_group": "P4/nmm", "property": "relaxed structure and ground state", "method": {"name": "LDA", "program": "dft", "in_general": "The crystal is relaxed with density functional theory in a plane-wave PAW code, using LDA, the local density approximation, with spin. DFT starts from a learned potential's guess (PET-MAD or PET-OMat) where that lies near the starting structure, and from the starting structure too where the guess goes far. A few collinear magnetic orders are tried wherever a moment survives, and the relaxation keeps the starting symmetry unless such an order lowers it. All this is at 0 K, for perfectly ordered crystals, without zero-point energy, spin–orbit coupling, a Hubbard U or long-range dispersion forces.", "caveats": ["Its PAW files were made for PBE, and in tests two programs' LDA formation energies typically differed by 0.01 eV per atom, and by 0.02 in oxides."]}, "structure": {"origin_choice": 2, "cell": {"a": 4.114, "c": 8.929}, "sites": [["Ba", "2c", 0.25, 0.25, 0.3274], ["Cu", "2a", 0.75, 0.25, 0], ["Se", "2c", 0.25, 0.25, 0.8473], ["F", "2b", 0.75, 0.25, 0.5]], "relaxed_in": "LDA", "starting_structure": "a calculated one from the Materials Project", "before_relaxation": {"space_group": "P4/nmm", "origin_choice": 2, "cell": {"a": 4.264, "c": 9.247}, "sites": [["Ba", "2c", 0.25, 0.25, 0.3276], ["Cu", "2a", 0.75, 0.25, 0], ["Se", "2c", 0.25, 0.25, 0.8488], ["F", "2b", 0.75, 0.25, 0.5]]}}, "values": {"volume_Å3_per_atom": 18.89, "density_g_per_cm3": 6.57, "formation_energy_eV_per_atom": -2.15, "band_gap_eV": 1.27, "least_direct_gap_eV": 1.27, "magnetic_order": "none"}, "notes_on_the_results": {"notes": ["Relaxed BaCuSeF: space group P4/nmm, 8 atoms in the primitive cell, 18.89 Å³ per atom, 6.57 g/cm³", "Neighbours: Ba has 4 F at 2.57 Å and 4 Se at 3.30 Å [BaF₄Se₄ square antiprism]. Cu has 4 Se at 2.47 Å and 4 Cu at 2.91 Å [CuSe₄ tetrahedron]. Se has 4 Cu at 2.47 Å and 4 Ba at 3.30 Å. F has 4 Ba at 2.57 Å. The shortest Ba–Cu distance is 3.57 Å.", "Formation energy: −2.150 eV per atom, from bcc Ba (space group Im-3m), fcc Cu (space group Fm-3m), trigonal Se (space group P3_121) and F₂ molecules.", "Magnetism: no moments survive from a start with parallel spins.", "Band gap (LDA): 1.27 eV, direct, at Γ."]}, "run_times": {"this_calculation": ["LDA single point, 2 runs (8 atoms): 11 s (294 k-points) and 14 s (64 k-points, spin-polarised) on 4 vCPUs (AMD EPYC).", "LDA relaxation (8 atoms, 64 k-points, 6 steps): 7 s on 4 vCPUs (AMD EPYC).", "LDA single point with band energies, 2 runs (8 atoms, 64 k-points): 4 s (bands at 3 k-points) and 6 s (bands at 63 k-points) on 4 vCPUs (AMD EPYC).", "Together these used 2.8 vCPU-minutes."]}}